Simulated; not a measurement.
{"title": "Selective deposition: HfCl₄ [hafnium tetrachloride] on a layer of the inhibitor benzaldehyde on bare Ru(0001)", "layer": {"each_molecule_binds_by": "benzaldehyde → C₇H₅O* + ½ H₂", "molecules_in_the_full_cell": 4, "molecules_per_nm2": 2.5, "note": "The layer is taken as given here, whether or not it would form and last at a process's temperature."}, "notation": "A star marks what is bound to the surface, and an inhibitor's group is written as its formula in square brackets.", "series": [{"series": "Selective deposition: HfCl₄ [hafnium tetrachloride] on a layer of benzaldehyde on each surface", "what_changes": "the surface"}, {"series": "Selective deposition: each precursor on a layer of benzaldehyde on bare Ru(0001)", "what_changes": "the precursor"}, {"series": "Selective deposition: HfCl₄ [hafnium tetrachloride] on a layer of each inhibitor on bare Ru(0001)", "what_changes": "the inhibitor"}], "method": {"slab": "The slab was cut from the bulk crystal, with 4 atomic layers. The lowest 2 are held at the bulk's places. Its pattern was then repeated in a wider cell. Learned potentials proposed the layer's packing. For this record DFT relaxed all but the 50 held atoms of the slab's 152 (Ru₁₀₀C₂₈H₂₀O₄), in a periodic cell of 13.49 by 13.49 Å at 120° (1.57 nm²) that is 27.5 Å high. Those atoms and that height are the full layer's.", "dft": "Plane-wave PAW DFT, with a cutoff of 540 eV (around which the plane waves fade out), a 2×2 mesh of k-points shifted from Γ by 0.5 and 0.5 of a step, Gaussian smearing of 0.2 eV and a dipole correction. Each gas is one molecule in a box, at the same cutoff. Structures were converged on r²SCAN+rVV10's own forces, to 0.05 eV/Å, or at worst 0.1, unless a doubt says otherwise, by our optimiser, in which a learned potential only chooses the next point. Each energy is then a single point with a search for lower electronic states, magnetic ones included. The values in optB88-vdW and rev-vdW-DF2 are such single points on r²SCAN+rVV10's structures, and not those methods' own minima or saddles.", "search": "The structures were proposed by the potential PET-MAD (PET-MAD-S 1.6, learned from r²SCAN without spin), with D3(BJ) added. For binding, the whole precursor was dropped on the layer from up to 32 starts, and the lowest were briefly annealed with the layer. A reaction's own start counts as bound too, unless the potential's way in to it has a hump that would hinder it. A lower start behind such a hump is noted, or listed as a reaction if it binds by over 1.8 eV. Each search's energies count from the lowest, in DFT, of a few forms of the layer alone, among them any lower one that it had itself made. These reactions were searched, unless a note says otherwise: the sort that is fastest on the clean face and up to two others, at the roomiest places that the layer leaves, and the likeliest of a few sorts of attack on the inhibitor. For each, the precursor was lowered into the layer from up to 32 starts, held with its bonds half made, and annealed. The lowest structures were climbed to saddles, or scanned along those bonds. Where the top was low, the precursor was also drawn back out by stages, to look for a higher point on its way in. DFT then converged the best path's top and its products, but didn't follow the path between them. A saddle has a negative curvature in DFT along the reacting bonds, and may have soft unstable motions besides. Where none was reached, the top is a structure that springs held, without the springs' energy, which can lie above or below the true saddle. Where the way in has a top too, the values are for the one whose free energy at 500 K is estimated to be higher, and each rate takes whichever is higher by its own method and temperature. A second learned potential also annealed some of the best structures, and its structure is used where DFT found that clearly lower. A lower pose or path, or another reaction altogether, may exist.", "states": "All of these are r²SCAN+rVV10's, unless a key names another method. An atom's number is its place in the cell, and a bonded neighbour is any atom within about 1.3 times the sum of the covalent radii, which at a saddle can be a mere contact. Energies count from the surface before the step, with any arriving gas far away. The dipole is the whole cell's, and is positive where its positive end is on top. The room above a site is the mean distance to the inhibitors' nearest heavy atom from points 1.5, 3 and 4.5 Å above it, each counted up to 6 Å. Positions are those of the precursor and the atoms that hold it, with the vacuum along +z.", "rates": "Rates are by transition-state theory, from each named method's energies on r²SCAN+rVV10's structures, with a value for each temperature. The spread is the range of the methods' logarithms. rev-vdW-DF2 and optB88-vdW are close kin, so their agreement shows little. Gases are ideal, with their translation, rigid rotation, symmetry number and spin. Vibrations from the clean face are r²SCAN+rVV10's harmonic ones for the same sort of state without the inhibitor, so they leave out any entropy that crowding takes. Estimated vibrations come from a rule of ours, which turns a gas's rigid motions into soft vibrations and is fitted to calculated ones, so their prefactors are only typical ones. On 919 calculated states, most of them outside that fit, it misses the free energy's thermal part by 12% on average (about 13-fold in a rate at 280 °C), and by far more with bulky ligands, so it's shifted to match a like calculated state where there is one. Every site is taken to cover 0.2 nm², to match the calculated one, to ignore its neighbours and to trap each molecule that strikes it while it's empty. Desorption follows from that by detailed balance. “At once” marks a constant over kT/h, about 10¹³ s⁻¹, where this theory fails and no spread is given. A reaction's rate is how fast an unreacted site is converted for good, if that were its only reaction. A product can fall back until its by-product leaves, or until a further step uses it up, which is assumed to take a second. Only the time that a site spends unreacted is counted, so a rate can exceed that step's. The rate includes the wait for a molecule, so it can't exceed the collisions, and methods that all reach that limit may still differ on the barrier. Tunnelling, other conformers and a weakly bound molecule's free gliding are left out, so the spread isn't the whole error. These are single steps on an ideal face, and not rates of growth."}, "known_errors": ["This method's transition states missed our check against measurements: r²SCAN+rVV10 put 18 of 19, mostly of small molecules on silicon and metals, lower against the gas than experiments do, and was off by 0.38 eV on average (76% of their mean size, or 3.7 decades in a rate at 250 °C), and rev-vdW-DF2 by 0.30 eV (59%). A second check judged r²SCAN+rVV10's mean errors by pass marks that we fixed beforehand. Its measurements are mostly of small molecules, and its desorptions mostly of weakly bound ones, near 200 K. The 55 free-energy barriers to desorption from metals were 22% off, mostly too high, which passes, but is no better than guessing one value for all (rev-vdW-DF2 was 30% off, mostly too low, and misses). Without Au and Ag r²SCAN+rVV10's error is 32%, which would miss. The 31 on bare oxides and graphite were 18% off, which passes (rev-vdW-DF2 was 29% off, and misses). The 20 prefactors of desorption were 1.5 decades off, mostly too high, which only just passes, but is no better than guessing one value for all. The 16 free-energy barriers to a first reaction on metals were 26% off, mostly too low, which misses (rev-vdW-DF2 was 26% off, mostly too low, and misses). The 14 free-energy barriers to a layer's decomposition on metals were 51% off, mostly too high, which misses, and is no better than guessing one value for all (rev-vdW-DF2 was 50% off, and misses). The worst was four times too high, in a perfect layer that left its fragments no free site, and 3 more layers gave no value. The 10 chances that a precursor reacts at a collision were 4.2 decades off, too high in 8, which misses, and is no better than guessing one value for all (rev-vdW-DF2 was 4.0 decades off, too high in 8, and misses). About half of those references are our estimates from the dose that saturates a face, whereas the calculation is for its best site. The 12 chances that H₂ or CH₄ reacts at a collision with a metal were 1.6 decades off, too high in 12, which passes (rev-vdW-DF2 was 1.0 decades off, too high in 10, and passes). The 43 full layers' densities were 27% off, which misses. On metals the outcome was right for 42 of 43 molecules that react on heating, and 18 of 27 that leave whole, which misses. Another 5 of its slowest cases hadn't ended. No rate was checked for a precursor of Mo, Ru or Hf, on a native oxide, or for any precursor on a layer.", "The layer is one packing in a small periodic cell, on an ideal slab, and a missing molecule repeats in every cell. A real layer has a range of gaps, and boundaries and dirt, and can spread aside to make room. A co-reactant can also change it, as by hydrolysing a silane's remaining ligands. So these numbers don't say whether a real film grows. No barrier in a layer has been checked against a measurement.", "Forty cases on layers were searched again, from another seed and with twice the effort. In r²SCAN+rVV10, 76 bound states moved by 0.06 eV on average (5% of the binding), and three were lower by 0.2 to 0.9 eV. 126 reactions' tops moved by 0.15 eV (13% of their mean distance from the gas's level): 12 were lower by 0.2 to 1.3 eV, and 14 higher by 0.2 to 1.0. So the fastest rate at 250 °C moved over a hundredfold on 17 of 75 faces. Both searches share their potentials and their rules for sites, and can miss the same path.", "Outside the rates, energies are electronic ones, extrapolated to no smearing, with no zero-point, thermal or entropy terms and no spin–orbit coupling. They hold for this slab and coverage, and the slab's size wasn't varied for this case.", "These are calculated steps on ideal slabs, and no forecast of whether or where a film grows, even where the methods agree. A rule that we built on such steps called 22 of 50 published cases of selective deposition rightly (44%), where always saying “no selectivity” gets 25."], "on_the_full_layer": {"the_layer_alone": {"room_above_the_roomiest_site_Å": 2.3, "work_function_eV": 3.82, "dipole_e_Å": 1.12}, "binding": {"doubts": ["Some of these results are doubtful; see the notes after them."], "value": {"quantity": "adsorption energy of the whole precursor, which is negative where it binds", "eV": {"r²SCAN+rVV10": -1.31, "optB88-vdW": -1.22, "rev-vdW-DF2": -1.03}, "agreement": "The slab's 3 methods with dispersion agree on the sign, and span 0.28 eV, or 21% of r²SCAN+rVV10's value."}, "held_by": "bonding of its Hf to an inhibitor's O and bonding of its Cl to the face's Ru", "shortest_distances_Å": {"its Cl to the face's Ru": 2.61, "its Hf to an inhibitor's O": 1.96}, "height_of_its_Hf_above_the_undisturbed_layer's_highest_heavy_atom_Å": -0.9, "bader_charge_of_the_bound_molecule_e": -0.03, "notes_on_the_results": {"doubts": ["The search moved inhibitors by up to 1.8 Å across the face, and the energies include that. No barrier to those moves was calculated, so the layer may block more than this shows."]}}, "reactions": [{"sort": "scission of its Hf–Cl bond", "equation": "HfCl₄ → HfCl₃* + Cl*"}, {"sort": "an attack at the O that anchors the inhibitor, with a ligand going to the face's Ru", "equation": "[C₇H₅O]* + HfCl₄ → Cl* + [C₇H₅O]HfCl₃*", "outcome": "DFT converged a saddle. On the way in between the inhibitors, the potential found no hump that lay above both its own top of the reaction and a level 1.1 eV under the gas.", "doubts": ["Some of these results are doubtful; see the notes after them."], "values": [{"quantity": "energy of the saddle, from the layer and the gas apart", "eV": {"r²SCAN+rVV10": -0.25, "optB88-vdW": -0.16, "rev-vdW-DF2": 0.07}, "agreement": "The slab's 3 methods with dispersion disagree on the sign, and span 0.32 eV, or 128% of r²SCAN+rVV10's value."}, {"quantity": "barrier, from the bound precursor to the saddle", "eV": {"r²SCAN+rVV10": 1.06, "optB88-vdW": 1.06, "rev-vdW-DF2": 1.09}, "agreement": "The slab's 3 methods with dispersion span 0.03 eV, or 3% of r²SCAN+rVV10's value."}, {"quantity": "reaction energy with all the products on the surface, from the layer and the gas apart", "eV": {"r²SCAN+rVV10": -1.38, "optB88-vdW": -1.21, "rev-vdW-DF2": -1.02}, "agreement": "The slab's 3 methods with dispersion agree on the sign, and span 0.36 eV, or 26% of r²SCAN+rVV10's value."}], "states": [{"state": "the reaction's top", "energy_eV": -0.25, "lengths_Å": {"Hf153–O140": 2.09, "Hf153–Cl154": 2.61, "Cl154–Ru80": 2.91}, "height_of_its_Hf_above_the_undisturbed_layer's_highest_heavy_atom_Å": -1.0, "bonded_neighbours_Å": {"Ru80": "9 Ru at 2.57 to 2.72", "O140": "C141 1.32, Hf153 2.09", "Hf153": "O140 2.09, Cl155 2.32, Cl156 2.35, Cl157 2.36, Cl154 2.61, C147 2.79", "Cl154": "Hf153 2.61"}, "bader_charges_e": {"Ru80": 0.1, "O140": -1.24, "Hf153": 2.47, "Cl154": -0.65}, "work_function_eV": 4.71, "dipole_e_Å": 0.34}, {"state": "the products on the surface", "energy_eV": -1.38, "lengths_Å": {"Hf153–O140": 2.06, "Hf153–Cl154": 4.46, "Cl154–Ru80": 2.43}, "height_of_its_Hf_above_the_undisturbed_layer's_highest_heavy_atom_Å": -1.6, "bonded_neighbours_Å": {"Ru80": "Cl154 2.43, 9 Ru at 2.54 to 2.74", "O140": "C141 1.33, Hf153 2.06", "Hf153": "O140 2.06, O127 2.12, Cl156 2.32, Cl157 2.37, Cl155 2.38", "Cl154": "Ru100 2.43, Ru80 2.43, Ru79 2.66"}, "bader_charges_e": {"Ru80": 0.16, "O140": -1.27, "Hf153": 2.51, "Cl154": -0.5}, "work_function_eV": 4.59, "dipole_e_Å": 0.45}], "positions_Å": {"the reaction's top": "Ru80 1.38 0.76 12.31; O140 4.71 -0.23 14.83; C141 4.90 -1.42 14.30; C147 3.75 -2.48 16.28; Hf153 3.94 0.27 16.71; Cl154 1.93 0.04 15.08; Cl155 4.20 2.54 17.07; Cl156 2.47 -0.31 18.45; Cl157 5.98 -0.40 17.69"}, "notes_on_the_results": {"doubts": ["Its saddle wasn't followed down to the reactants and the products."]}}], "rates": {"celsius": [150, 250, 350], "gas_pressure_Pa": 10, "log10_collisions_with_a_site_per_second": [4.2, 4.1, 4.1], "the_whole_molecule": {"vibrations": "estimated", "entropy_of_adsorption_J_per_mol_K_at_250_C_and_1_bar": -186, "desorption": {"log10_prefactor_per_second_at_250_C": 17.6, "arrhenius_activation_energy_eV_at_250_C": {"r²SCAN+rVV10": 1.25, "rev-vdW-DF2": 0.96, "optB88-vdW": 1.16}, "log10_rate_constant_per_second": {"r²SCAN+rVV10": [2.7, 5.6, 7.5], "rev-vdW-DF2": [6.1, 8.3, 9.8], "optB88-vdW": [3.8, 6.4, 8.2], "spread": [3.4, 2.7, 2.3]}}, "log10_share_of_sites_taken_if_it_did_not_react": {"r²SCAN+rVV10": [0.0, -1.5, -3.4], "rev-vdW-DF2": [-1.9, -4.2, -5.7], "optB88-vdW": [-0.2, -2.3, -4.1], "spread": [1.9, 2.7, 2.3]}}, "reactions": [{"equation": "HfCl₄ → HfCl₃* + Cl*"}, {"equation": "[C₇H₅O]* + HfCl₄ → Cl* + [C₇H₅O]HfCl₃*, where the inhibitor's group is in square brackets", "note": "By r²SCAN+rVV10 at 250 °C its product mostly falls back, so its rate rests on the assumed further step, and would be higher if that is quicker.", "vibrations": "estimated", "over_its_transition_state_from_the_bound_molecule": {"log10_prefactor_per_second_at_250_C": 13.1, "arrhenius_activation_energy_eV_at_250_C": {"r²SCAN+rVV10": 1.11, "rev-vdW-DF2": 1.14, "optB88-vdW": 1.1}, "log10_rate_constant_per_second": {"r²SCAN+rVV10": [0.0, 2.5, 4.2], "rev-vdW-DF2": [-0.4, 2.2, 3.9], "optB88-vdW": [0.0, 2.5, 4.2], "spread": [0.4, 0.3, 0.3]}}, "log10_reverse_rate_constant_per_second": {"r²SCAN+rVV10": [-1.0, 1.6, 3.3], "rev-vdW-DF2": [-0.4, 2.1, 3.7], "optB88-vdW": [0.0, 2.4, 4.0], "spread": [1.0, 0.8, 0.7]}, "log10_rate_of_first_reaching_its_product_per_site_per_second": {"r²SCAN+rVV10": [-0.1, 1.0, 0.8], "rev-vdW-DF2": [-2.4, -2.0, -1.8], "optB88-vdW": [-0.2, 0.2, 0.1], "spread": [2.3, 3.0, 2.6]}, "log10_rate_per_site_per_second_if_it_were_the_only_reaction": {"r²SCAN+rVV10": [-0.1, -0.6, -2.6], "rev-vdW-DF2": [-2.5, -4.1, -5.5], "optB88-vdW": [-0.5, -2.3, -4.0], "spread": [2.4, 3.5, 2.9]}}]}}, "on_the_layer_with_one_molecule_missing": {"the_layer_alone": {"room_above_the_roomiest_site_Å": 3.1, "work_function_eV": 4.04, "dipole_e_Å": 0.95}, "binding": {"value": {"quantity": "adsorption energy of the whole precursor, which is negative where it binds", "eV": {"r²SCAN+rVV10": -1.63, "optB88-vdW": -1.45, "rev-vdW-DF2": -1.28}, "agreement": "The slab's 3 methods with dispersion agree on the sign, and span 0.35 eV, or 21% of r²SCAN+rVV10's value."}, "held_by": "bonding of its Hf to an inhibitor's O and bonding of its Cl to the face's Ru", "shortest_distances_Å": {"its Cl to the face's Ru": 2.53, "its Hf to an inhibitor's O": 2.07}, "height_of_its_Hf_above_the_undisturbed_layer's_highest_heavy_atom_Å": 1.8, "bader_charge_of_the_bound_molecule_e": -0.05}, "reactions": [{"sort": "scission of its Hf–Cl bond", "equation": "HfCl₄ → HfCl₃* + Cl*", "outcome": "DFT converged a saddle.", "doubts": ["Some of these results are doubtful; see the notes after them."], "values": [{"quantity": "energy of the saddle, from the layer and the gas apart", "eV": {"r²SCAN+rVV10": -0.72, "optB88-vdW": -0.75, "rev-vdW-DF2": -0.49}, "agreement": "The slab's 3 methods with dispersion agree on the sign, and span 0.26 eV, or 36% of r²SCAN+rVV10's value."}, {"quantity": "barrier, from the bound precursor to the saddle", "eV": {"r²SCAN+rVV10": 0.91, "optB88-vdW": 0.71, "rev-vdW-DF2": 0.8}, "agreement": "The slab's 3 methods with dispersion span 0.20 eV, or 22% of r²SCAN+rVV10's value."}, {"quantity": "that top less the same reaction's on the clean face, each from its own reactants apart, in its own cell and at its own best site, which needn't be the same one", "eV": {"r²SCAN+rVV10": 2.09, "optB88-vdW": 1.5, "rev-vdW-DF2": 1.84}, "agreement": "The slab's 3 methods with dispersion agree on the sign, and span 0.59 eV, or 28% of r²SCAN+rVV10's value."}, {"quantity": "reaction energy with all the products on the surface, from the layer and the gas apart", "eV": {"r²SCAN+rVV10": -1.81, "optB88-vdW": -1.78, "rev-vdW-DF2": -1.54}, "agreement": "The slab's 3 methods with dispersion agree on the sign, and span 0.27 eV, or 15% of r²SCAN+rVV10's value."}], "states": [{"state": "the reaction's top", "energy_eV": -0.72, "lengths_Å": {"Hf140–Cl144": 3.02, "Hf140–Ru78": 2.8, "Cl144–Ru94": 3.56}, "height_of_its_Hf_above_the_undisturbed_layer's_highest_heavy_atom_Å": 0.1, "bonded_neighbours_Å": {"Ru78": "9 Ru at 2.58 to 2.77, Hf140 2.80", "Ru94": "9 Ru at 2.54 to 2.74", "Hf140": "O127 2.04, Cl142 2.39, Cl143 2.58, Cl141 2.78, Cl144 3.02, Ru79 2.73, Ru78 2.80, Ru83 2.97, C128 2.87", "Cl144": "Ru99 2.39, Hf140 3.02"}, "bader_charges_e": {"Ru78": -0.15, "Ru94": -0.02, "Hf140": 2.18, "Cl144": -0.6}, "work_function_eV": 4.53, "dipole_e_Å": 0.51}, {"state": "the products on the surface", "energy_eV": -1.81, "lengths_Å": {"Hf140–Cl144": 5.01, "Hf140–Ru78": 3.26, "Cl144–Ru94": 2.54}, "height_of_its_Hf_above_the_undisturbed_layer's_highest_heavy_atom_Å": 0.1, "bonded_neighbours_Å": {"Ru78": "9 Ru at 2.57 to 2.72, Hf140 3.26", "Ru94": "Cl144 2.54, 9 Ru at 2.57 to 2.74", "Hf140": "O127 2.00, Cl142 2.39, Cl143 2.42, Cl141 2.91, C128 2.53, Ru79 2.69, Ru83 2.74, Ru78 3.26, Ru84 3.34", "Cl144": "Ru95 2.48, Ru99 2.49, Ru94 2.54"}, "bader_charges_e": {"Ru78": 0.0, "Ru94": 0.07, "Hf140": 2.18, "Cl144": -0.51}, "work_function_eV": 4.36, "dipole_e_Å": 0.66}], "positions_Å": {"the reaction's top": "Ru78 6.76 0.74 12.35; Ru79 3.99 0.75 12.29; Ru80 1.37 0.81 12.25; Ru83 5.40 3.14 12.53; Ru84 2.73 3.14 12.28; Ru94 6.72 -3.92 12.29; Ru99 5.39 -1.58 12.34; Ru100 2.70 -1.56 12.26; Hf140 5.26 1.09 14.68; Cl141 2.65 0.21 14.32; Cl142 5.20 0.56 17.01; Cl143 3.90 3.27 14.50; Cl144 5.00 -1.92 14.68"}, "notes_on_the_results": {"doubts": ["Its saddle wasn't followed down to the reactants and the products.", "The search moved inhibitors by up to 2.2 Å across the face, and the energies include that. No barrier to those moves was calculated, so the layer may block more than this shows.", "Bonds that the equation doesn't show have changed in the products on the surface (Hf140–Cl141 parted), and its energy includes that."]}}], "not_searched": ["No further reaction was searched, since in the learned potential the precursor reacts freely with the face itself."], "rates": {"celsius": [150, 250, 350], "gas_pressure_Pa": 10, "log10_collisions_with_a_site_per_second": [4.2, 4.1, 4.1], "the_whole_molecule": {"vibrations": "estimated", "entropy_of_adsorption_J_per_mol_K_at_250_C_and_1_bar": -186, "desorption": {"log10_prefactor_per_second_at_250_C": 17.6, "arrhenius_activation_energy_eV_at_250_C": {"r²SCAN+rVV10": 1.57, "rev-vdW-DF2": 1.22, "optB88-vdW": 1.39}, "log10_rate_constant_per_second": {"r²SCAN+rVV10": [-1.1, 2.4, 4.9], "rev-vdW-DF2": [3.0, 5.8, 7.7], "optB88-vdW": [1.0, 4.2, 6.3], "spread": [4.1, 3.4, 2.8]}}, "log10_share_of_sites_taken_if_it_did_not_react": {"r²SCAN+rVV10": [0.0, 0.0, -0.9], "rev-vdW-DF2": [0.0, -1.7, -3.6], "optB88-vdW": [0.0, -0.3, -2.3], "spread": [0.0, 1.7, 2.7]}}, "reactions": [{"equation": "HfCl₄ → HfCl₃* + Cl*", "note": "By r²SCAN+rVV10 at 250 °C its product mostly falls back, so its rate rests on the assumed further step, and would be higher if that is quicker, as when its parts move apart on the metal or one of them desorbs.", "vibrations": "from the clean face and estimated", "over_its_transition_state_from_the_bound_molecule": {"log10_prefactor_per_second_at_250_C": 13.1, "arrhenius_activation_energy_eV_at_250_C": {"r²SCAN+rVV10": 0.96, "rev-vdW-DF2": 0.84, "optB88-vdW": 0.75}, "log10_rate_constant_per_second": {"r²SCAN+rVV10": [1.7, 3.9, 5.4], "rev-vdW-DF2": [3.1, 5.0, 6.3], "optB88-vdW": [4.2, 5.9, 7.0], "spread": [2.5, 2.0, 1.6]}}, "log10_reverse_rate_constant_per_second": {"r²SCAN+rVV10": [-0.4, 2.0, 3.7], "rev-vdW-DF2": [0.0, 2.4, 4.0], "optB88-vdW": [0.2, 2.5, 4.1], "spread": [0.6, 0.5, 0.4]}, "log10_rate_of_first_reaching_its_product_per_site_per_second": {"r²SCAN+rVV10": [1.7, 3.7, 3.9], "rev-vdW-DF2": [3.0, 3.2, 2.7], "optB88-vdW": [3.9, 4.1, 4.0], "spread": [2.2, 0.9, 1.3]}, "log10_rate_per_site_per_second": {"r²SCAN+rVV10": [1.6, 1.9, 0.8], "rev-vdW-DF2": [2.7, 0.9, -1.3], "optB88-vdW": [3.6, 3.0, 0.7], "spread": [2.0, 2.1, 2.1]}}]}}, "run_times": ["annealing of the layer with the learned potential PET-MAD and D3(BJ), 2 runs (139 to 152 atoms): 424 to 510 s each on 16 vCPUs (AMD EPYC).", "search for the precursor's poses on the layer with the learned potential PET-MAD and D3(BJ), 2 runs (144 to 157 atoms): 770 to 789 s each on 16 vCPUs (AMD EPYC).", "search for the precursor's reaction in the layer with the learned potential PET-MAD and D3(BJ), 3 runs (144 to 157 atoms): 2,195 to 2,848 s each on 16 vCPUs (AMD EPYC, Intel Xeon).", "r²SCAN+rVV10 relaxation of a molecule in the DFT code, with the learned potential PET-MAD choosing the steps (5 atoms): 19 s on 8 vCPUs (AMD EPYC).", "r²SCAN+rVV10 single point of a molecule in the DFT code, with a search for lower electronic states (5 atoms): 35 s on 8 vCPUs (AMD EPYC).", "r²SCAN+rVV10 relaxation, with the learned potential PET-MAD choosing the steps, 12 runs (139 to 157 atoms): 73 to 1,437 s each on 16 vCPUs (AMD EPYC, Intel Xeon).", "anneals by molecular dynamics, and relaxations with a learned potential, and not DFT, 8 runs (144 to 157 atoms): 67 to 231 s each on one shared H100.", "r²SCAN+rVV10 single point, with a search for lower electronic states, 10 runs (139 to 157 atoms): 1,598 to 4,240 s each on 16 vCPUs (AMD EPYC, Intel Xeon).", "r²SCAN+rVV10 search for a saddle in the DFT code, with the learned potential PET-MAD choosing the steps, 6 runs (144 to 157 atoms): 391 to 1,540 s each on 16 vCPUs (AMD EPYC).", "rev-vdW-DF2 single point, with a search for lower electronic states, 10 runs (139 to 157 atoms): 633 to 4,920 s each on 16 vCPUs (AMD EPYC, Intel Xeon).", "optB88-vdW single point, with a search for lower electronic states, 10 runs (139 to 157 atoms): 807 to 2,330 s each on 16 vCPUs (AMD EPYC, Intel Xeon).", "rev-vdW-DF2 single point of a molecule in the DFT code, with a search for lower electronic states (5 atoms): 25 s on 8 vCPUs (AMD EPYC).", "optB88-vdW single point of a molecule in the DFT code, with a search for lower electronic states (5 atoms): 25 s on 8 vCPUs (AMD EPYC)."]}